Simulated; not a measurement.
{"formula": "Cu3AuZn4", "space_group": "P4/mmm", "property": "relaxed structure and formation energy", "method": {"name": "r²SCAN", "program": "dft", "known_error": "On alloys and other crystals with few anions or none in our tests, it missed measured formation enthalpies by 0.05 eV per atom and volumes by 1.5% on average. Its competing phases and elements may have used any of our builds. Put on one zero, their energies agreed within 0.13 meV per atom in nine of ten, but about one magnetic run in fifty ended in another state."}, "notes": ["A learned potential took the relaxation's first steps, and DFT finished it. No distortion of lower symmetry was looked for, except any that an order of spins or orbitals brings, so the crystal may be unstable against one.", "The values with spin–orbit coupling rest on a further run, with no atom moved. All the others leave it out.", "The hull is built from a list of measured and predicted phases of these elements, in the same method. Most of those were relaxed by a learned potential and then loosely by DFT, which in a few left the potential's cell as it was.", "In our tests the cohesive energies of 22 transition metals missed by 0.4 eV per atom on average, and a compound carries its elements' errors in proportion.", "The states at the Fermi level are averaged over about 0.1 eV.", "A label such as Cu1 counts that element's sites, in the structure's order.", "The formation energy is relative to fcc Cu, fcc Au and hcp Zn.", "Our list of phases has no other structure of this formula, so none was compared."], "caution": "Some of these results are doubtful; see the notes after them.", "values": {"formation_energy_eV_per_atom": -0.13, "energy_above_hull_meV_per_atom": 11, "cohesive_energy_eV_per_atom": 2.75, "band_gap_eV": 0.0, "states_at_fermi_level_per_eV_per_atom": 0.27, "unenhanced_sommerfeld_coefficient_mJ_per_K2_per_mol_of_atoms": 0.63, "density_g_per_cm3": 10.14, "volume_Å3_per_atom": 13.29, "magnetic_order": "none", "formation_energy_with_spin_orbit_eV_per_atom": -0.135, "band_gap_with_spin_orbit_eV": 0.0, "states_at_fermi_level_with_spin_orbit_per_eV_per_atom": 0.27, "dimensions_of_bonding": 3, "is_polar": false, "nearest_neighbours_Å": {"Cu–Zn": 2.56, "Au–Zn": 2.69}, "neighbours": {"Cu1": "8 Zn at 2.56 Å and 4 Cu at 2.75 Å [cuboctahedron]", "Cu2": "8 Zn at 2.69 Å and 4 Au at 2.75 Å [cuboctahedron]", "Cu3": "8 Zn at 2.56 Å and 4 Cu at 2.75 Å [cuboctahedron]", "Au": "8 Zn at 2.69 Å and 4 Cu at 2.75 Å [cuboctahedron]", "Zn": "6 Cu (4 at 2.56 and 2 at 2.69 Å), 2 Au at 2.69 Å and 4 Zn at 2.75 Å [cuboctahedron]"}, "shortest_distances_of_other_pairs_Å": {"Au–Au": 3.89}, "lowest_mixture_of_other_formulas": [{"formula": "CuAuZn2", "space_group": "I-4m2", "share_of_atoms": 0.5, "formation_energy_eV_per_atom": -0.172, "structure_is_from": "Alexandria"}, {"formula": "Cu5Zn8", "space_group": "I-43m", "share_of_atoms": 0.342, "formation_energy_eV_per_atom": -0.126, "structure_is_from": "the Materials Project"}, {"formula": "Cu3Zn", "space_group": "Pm-3m", "share_of_atoms": 0.158, "formation_energy_eV_per_atom": -0.076, "structure_is_by_analogy": true}], "energy_above_that_mixture_meV_per_atom": 11}, "structure": {"cell": {"a": 3.888, "c": 7.033}, "sites": [["Cu", "1a", 0, 0, 0], ["Cu", "1b", 0, 0, 0.5], ["Cu", "1c", 0.5, 0.5, 0], ["Au", "1d", 0.5, 0.5, 0.5], ["Zn", "4i", 0, 0.5, 0.236]], "relaxed_in": "r²SCAN", "before_relaxation": {"source": "a calculated one from the Alexandria database", "space_group": "P4/mmm", "cell": {"a": 4.265, "c": 6.12}, "sites": [["Cu", "1a", 0, 0, 0], ["Cu", "1b", 0, 0, 0.5], ["Cu", "1c", 0.5, 0.5, 0], ["Au", "1d", 0.5, 0.5, 0.5], ["Zn", "4i", 0, 0.5, 0.2343]]}}, "notes_on_the_results": {"notes": ["The crystal's relaxation moved far from the starting structure.", "The CuAuZn₂ in the mixture lies 15 meV per atom below a measured form, which is in space group Fm-3m (COD 1510118).", "No lower state came from starting with parallel spins."]}, "run_times": {"relaxation_and_ground_state": ["The learned potential PET-MAD, first guess at the structure, which DFT may not use (8 atoms): 9 s on 4 vCPUs (AMD EPYC).", "r²SCAN single point, 5 runs (8 atoms): from 7 s (294 k-points, light settings) to 13 s (810 k-points) on 4 vCPUs (AMD EPYC), summing to 48 s.", "r²SCAN relaxation (8 atoms, 384 k-points, 4 steps): 14 s on 4 vCPUs (AMD EPYC).", "r²SCAN relaxation (8 atoms, 810 k-points, 10 steps): 21 s on 16 vCPUs (AMD EPYC).", "r²SCAN single point with band energies (8 atoms, 392 k-points, bands at 205 k-points): 17 s on 4 vCPUs (AMD EPYC).", "r²SCAN single point with density of states (8 atoms, 216 k-points, 1,728-point k-mesh for the density of states): 18 s on 4 vCPUs (AMD EPYC).", "r²SCAN+SOC single point with density of states (8 atoms, 216 k-points, 1,728-point k-mesh for the density of states): 23 s on 16 vCPUs (AMD EPYC).", "Together these used 19 vCPU-minutes."]}}